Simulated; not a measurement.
{"formula": "K2CuMnCl5", "space_group": "Cmc2_1", "property": "orbital make-up of the electronic states", "method": {"name": "r²SCAN+U+rVV10 (U = 1.7 eV on Mn), with Löwdin's projections of the states", "program": "our DFT code", "known_error": "In our tests on eleven compounds of Cr to Ni, VASP's U, which acts on other orbitals than our DFT code's, gave the d states 1 to 9 points more of the valence edge, in one made the lowest empty state another band's, and moved the d states' centre up by up to 0.4 eV and the anion's p down by up to 0.6 in the five where those were compared, while another choice of orbitals often changes a share by 10 to 60% of itself."}, "notes": ["Our DFT code projects the states on free atoms' orbitals, made orthogonal by Löwdin's method, and our own script averages over energy, so counts and shares are approximate.", "A shell's centre is the mean energy of the middle 80% of its filled states, over all its element's atoms, and its marks are the means around their 10% and 90% points. Its count includes its share of the bonds, so a formally empty shell has one too.", "Energies are from the valence-band top, and states are counted down to −12 eV, or −17 for K 3p and Cl 3p. A shell may have gaps between its marks, so its centre is a mean and needn't be a level. Weight in a distant band can pull a mark far out, and the centre too.", "The U lowers the filled states of the shell that it acts on and raises the empty ones, so these figures depend on its size.", "The shares of the highest filled and the lowest empty state are means over any states that are degenerate with them. Those within 0.3 eV can differ, since a flatter band nearby can outweigh that state.", "The rest of the states lies in shells that aren't named, such as most elements' outer s, or in no orbital, as between the atoms. Most metals' empty p shells aren't projected on, so their neighbours' counts and shares take in part of that weight.", "The remaining notes are on the crystal's structure and ground state.", "r²SCAN binds monovalent Cu in halides too weakly against divalent Cu and the metal, by 0.3 to 0.5 eV for each Cu atom in our tests against measurement. So it makes the real CuCl, CuBr and CuI unstable, and halides with less Cu too stable.", "In our tests on five chlorides and bromides, the gap in r²SCAN with a U was up to 1.5 eV too narrow.", "r²SCAN+U+rVV10 can choose the wrong magnetic order, or give one to a crystal that really has none."], "caution": "The crystal's structure or ground state is in some doubt; see the notes after the results.", "values": {"filled_shells": {"K 3p": {"electrons_per_atom": 6.0, "centre_eV": -13.72, "lower_mark_eV": -13.9, "upper_mark_eV": -13.6}, "Cu 3d": {"electrons_per_atom": 9.8, "centre_eV": -0.85, "lower_mark_eV": -2.7, "upper_mark_eV": -0.3}, "Mn 3d": {"electrons_per_atom": 5.2, "centre_eV": -4.76, "lower_mark_eV": -5.9, "upper_mark_eV": -2.7}, "Cl 3p": {"electrons_per_atom": 5.7, "centre_eV": -4.17, "lower_mark_eV": -5.7, "upper_mark_eV": -2.8}}, "shares_within_0.3_eV_of_the_valence_band_top_percent": {"Cu 3d": 78, "Cl 3p": 20, "the rest": 2}, "shares_within_0.3_eV_of_the_conduction_band_bottom_percent": {"Mn 3d": 85, "Cl 3p": 1, "the rest": 13}, "shares_of_the_highest_filled_state_percent": {"Cu 3d": 76, "Cl 3p": 23, "the rest": 1}, "shares_of_the_lowest_empty_state_percent": {"Mn 3d": 78, "the rest": 21}}, "structure": {"cell": {"a": 3.898, "b": 17.725, "c": 12.458}, "sites": [["K", "4a", 0, 0.1143, 0], ["K", "4a", 0, 0.1287, 0.3762], ["Cu", "4a", 0, 0.4531, 0.247], ["Mn", "4a", 0, 0.2061, 0.6748], ["Cl", "4a", 0, 0.0612, 0.6542], ["Cl", "4a", 0, 0.2907, 0.0384], ["Cl", "4a", 0, 0.3054, 0.314], ["Cl", "4a", 0, 0.345, 0.6857], ["Cl", "4a", 0, 0.5012, 0.4114]], "relaxed_in": "r²SCAN+U+rVV10 (U = 1.7 eV on Mn)", "starting_structure": "a calculated one from the Alexandria database"}, "ground_state": {"method": "r²SCAN+U+rVV10", "program": "our DFT code", "energy_above_hull_meV_per_atom": 17, "magnetic_order": "antiferromagnetic", "kind_of_order_is_decided_in_this_method": false}, "notes_on_the_results": {"notes": ["The highest energy at which K 3p holds most of the states is −13.46 eV, and the next band begins 7.00 eV above that.", "The remaining notes are on the crystal's structure and ground state.", "The magnetic order is undecided, since the lowest states are too close to rank with confidence.", "The gap depends on the order: in r²SCAN+U+rVV10 and on the same k-points, another state, with a net moment of 5.0 μB per formula unit, has a gap that is 0.07 eV narrower."]}, "run_times": {"this_property": ["Our DFT code, r²SCAN+U+rVV10 single point with density of states (18 atoms, 147 k-points, 1,125-point k-mesh for the density of states, spin-polarised): 12 min on 16 vCPUs (Intel Xeon)."]}}